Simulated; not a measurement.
{"formula": "Fe2CuGe2", "space_group": "Pmma", "property": "magnetocrystalline anisotropy and orbital moments", "method": {"name": "r²SCAN with spin–orbit coupling, in the projected form, by second variation, summed by tetrahedra, without the spins' canting", "program": "dft", "known_error": "On 20 ferromagnetic metals in our tests, given their measured structures and orders, it had the measured easy direction for 16 and the anisotropy constant within a factor of two for 10, but another order can reverse its sign. r²SCAN has no unique form for spins that can tilt. On 60 random magnets with small cells, in the DFT code but with smearing, older PAW data and coarser k-meshes, the spin–orbit part in its multicollinear form, which we trust less, differed from the projected form's by a median of 21%, and had the other sign for 6."}, "notes": ["The anisotropy is for 0 K, and includes the dipolar energy. We haven't tested the orbital moments against measurements.", "The remaining notes are on the crystal's structure and ground state.", "r²SCAN puts the magnetic metals Cr, Fe and Co too low in energy beside many of their compounds, so one that has been made can seem unstable, most of all where that element is among its competing phases.", "r²SCAN can give a metal moments that are too large, or that the real one lacks, and can choose the wrong order."], "caution": "The crystal's structure or ground state is in some doubt; see the notes after the results.", "values": {"anisotropy_constant_MJ_per_m3": 0.21, "anisotropy_energy_meV_per_magnetic_atom": 0.045, "easy_axis": "a", "hard_axis": "c", "direction_is_clear_of_the_k_point_error": true, "orbital_moments_μB": {"spins along a": {"Fe1": 0.048, "Fe2": 0.055, "Ge1": -0.004}, "spins along b": {"Fe1": 0.047, "Fe2": 0.046, "Ge1": 0.0}}}, "structure": {"cell": {"a": 4.918, "b": 3.97, "c": 6.92}, "sites": [["Fe", "2a", 0, 0, 0], ["Fe", "2e", 0.25, 0, 0.3447], ["Cu", "2d", 0, 0.5, 0.5], ["Ge", "2e", 0.25, 0, 0.6913], ["Ge", "2f", 0.25, 0.5, 0.1356]], "relaxed_in": "r²SCAN", "starting_structure": "a measured one from the Crystallography Open Database"}, "ground_state": {"method": "r²SCAN", "program": "dft", "energy_above_hull_meV_per_atom": 52, "magnetic_order": "antiferromagnetic"}, "notes_on_the_results": {"notes": ["In the calculated order, spins are parallel out to 2.46 Å, and opposed in all of the Fe1–Fe2 pairs at 2.68 Å and in all of the Fe2–Fe2 pairs at 3.27 Å. An element's sites are numbered as they come in the structure. The real crystal's pattern can be another.", "Spin–orbit coupling is added to the collinear state by second variation. In r²SCAN the spin moments within atomic spheres are Fe1 ±2.21, Fe2 ±2.38 μB.", "The easiest direction is a. Spins along b cost 0.045 meV per magnetic atom more, and along c, the hardest, 0.100. The barrier between the first two is K = 0.211 MJ/m³, to within about 0.010 from the k-points and how they are summed.", "In meV per magnetic atom, the energy along b less that along a is made of +0.0285 from spin–orbit coupling in second variation with smearing, −0.0013 from removing the smearing and +0.0173 from the dipolar fields between the atoms (without a sample's shape). Half the change in each element's spin–orbit energy is Fe +0.0039, Cu −0.0203, Ge +0.0455. That splits what two elements cause together equally between them, and would add up to the first part if second order were exact.", "Orbital moments are means over a site's atoms, projected on orthogonalised (Löwdin) atomic orbitals, in second variation, and positive where parallel to the atom's spin.", "The dipolar part is summed over the spin density of the run without spin–orbit coupling. It leaves out each atom's field on itself, taking an atom to be all the points that lie nearest to it. With touching spheres as the atoms, it would be +0.0186 meV per magnetic atom, in place of +0.0173.", "In its projected form, r²SCAN sees the spin density only along the direction that is being tested, so a tilt of the spins away from that direction has no exchange field. Symmetry lets the spins cant when they lie along some of these directions. The projected form leaves out the energy of that canting, which can exceed the whole anisotropy, and reverse its sign.", "The finest k-mesh has 1,200 points. The directions' energies are summed on it by tetrahedra, which have no smearing but converge more slowly with the k-mesh. The density, the spin and orbital moments and the elements' shares have a Gaussian smearing of 0.1 eV. The PAW data and the cutoff, of 561 eV, are the defaults of the DFT code.", "The remaining notes are on the crystal's structure and ground state.", "Against the structure on which the magnetic orders were first compared, the lowest one's relaxation strains the crystal by up to 2.6% and shifts atoms by up to 0.12 Å."]}, "run_times": {"this_property": ["r²SCAN single point (20 atoms, 150 k-points, spin-polarised): 28 s on 8 vCPUs (Intel Xeon).", "NumPy and SciPy, dipolar sum over the spin density: 8 s on 8 vCPUs (Intel Xeon).", "r²SCAN single point with force-theorem magnetic anisotropy, continued from the converged state (20 atoms, 150 k-points, 1,200-point k-mesh for the non-self-consistent bands, spin-polarised): 6.1 min on 8 vCPUs (Intel Xeon).", "Together these used 53 vCPU-minutes."]}}